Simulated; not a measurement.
{"formula": "Cd2OS", "space_group": "Cm", "property": "surface energy and band edges", "of": {"face": "(3 0 -1)", "terminations": ["OS (out of CdO2S2), with 2 Cd at 0.18 Å beneath it as cut", "CdOS (out of CdO2S2), with Cd at 0.27 Å beneath it as cut"]}, "method": {"name": "r²SCAN on a slab, with HSE06 for the band edges that are marked so", "program": "dft", "known_error": "In our tests on ten faces, ionisation energies were on average 0.4 eV off in HSE06 and 0.8 in r²SCAN, and up to 1.1 and 1.7 too low (MgO), and seven faces' affinities 0.3 and 0.4 eV off on average, and up to 0.9 and 1.2; the surface energy is untested."}, "notes": ["The band edges are the crystal's own, and leave out the face's states in the gap, which either side may hold.", "The cut shares one plane's atoms unevenly between the two sides, and a face that ends in a whole plane can have very different values.", "The cut breaks 6.1 Cd–S (2.54 to 2.55 Å) and 3.7 Cd–O (2.20 to 2.22 Å) bonds per nm², for the two new faces together.", "The slab's two sides differ, so its energy and stress are their means, and any pair of numbers is in the order of the terminations.", "The slab is bare and stoichiometric. A learned potential (PET-OMat) chose its cut and starting positions, from which r²SCAN relaxed it, with its middle held. A reconstruction may have been missed.", "The remaining notes are on the crystal's structure and ground state.", "The gap of an oxide of Zn, Cd, In or tetravalent Sn in r²SCAN is often half the real one."], "caution": "Some of these results are doubtful; see the notes after them.", "values": {"mean_surface_energy_J_per_m2": 0.64, "ionisation_energy_eV": [6.08, 6.22], "electron_affinity_eV": [5.53, 5.66], "ionisation_energy_hse06_eV": [6.53, 6.62], "electron_affinity_hse06_eV": [5.34, 5.43], "filled_surface_states_above_valence_top_eV": 0.64, "mean_tensile_surface_stress_averaged_over_directions_N_per_m": 0.4, "outer_atoms_move_out_from_slab_middle_A": [{"S": 0.24, "O": -0.23}, {"Cd": -0.57, "O": -0.26, "S": 0.17}]}, "structure": {"cell": {"a": 12.881, "b": 3.899, "c": 6.564, "beta": 102.65}, "sites": [["Cd", "2a", 0, 0, 0], ["Cd", "2a", 0.2127, 0, 0.697], ["Cd", "2a", 0.4479, 0, 0.4121], ["Cd", "2a", 0.7349, 0, 0.1439], ["O", "2a", 0.1714, 0, 0.003], ["O", "2a", 0.9079, 0, 0.2484], ["S", "2a", 0.4148, 0, 0.7768], ["S", "2a", 0.6493, 0, 0.4601]], "relaxed_in": "r²SCAN", "starting_structure": "a calculated one from the Alexandria database", "slab": {"atoms": 72, "thickness_A": 17.6, "surface_cell": {"a": 3.9, "b": 21.04, "gamma": 90.0}}}, "ground_state": {"method": "r²SCAN", "program": "dft", "energy_above_hull_meV_per_atom": 82, "magnetic_order": "none"}, "notes_on_the_results": {"notes": ["HSE06 was run on a mesh that is coarse for a slab with no gap, so its band edges are less sure.", "Another cut of this face gives 0.64 J/m², as the mean of its two sides.", "The remaining notes are on the crystal's structure and ground state.", "Another structure of this formula, one from Alexandria in space group I-42d, lies 10 meV per atom below the crystal."]}, "run_times": {"this_property": ["The learned potential PET-OMat, first guess at the structure, which DFT may not use (8 atoms): 9 s on 4 vCPUs (AMD EPYC).", "The learned potential PET-OMat, screening and relaxations of candidate slabs, 5 runs (at most 128 atoms): from 33 s (1 face) to 3.4 min (14 faces) on 16 vCPUs (AMD EPYC), summing to 7.4 min.", "r²SCAN relaxation in a fixed cell, 7 runs (cell with vacuum): from 52 s (48 atoms, 8 k-points, 5 steps) to 3.6 min (72 atoms, 20 k-points, 7 steps) on 16 vCPUs, summing to 11 min.", "r²SCAN single point, 30 runs: from 9 s (8 atoms, 288 k-points) to 7.7 min (80 atoms, 45 k-points, cell with vacuum) on 16 vCPUs, summing to 53 min.", "r²SCAN single point, 3 runs (8 atoms): from 26 s (270 k-points) to 47 s (250 k-points) on 4 vCPUs (Intel Xeon), summing to 1.8 min.", "r²SCAN single point with band energies, 3 runs (72 atoms, cell with vacuum): from 4.0 min (16 k-points, bands at 15 k-points) to 8.4 min (42 k-points, bands at 15 k-points) on 16 vCPUs (Intel Xeon), summing to 17 min.", "r²SCAN single point with band energies, 2 runs (8 atoms, bands at 1 k-point): 13 s (96 k-points) and 15 s (128 k-points) on 4 vCPUs (Intel Xeon).", "HSE06 single point, 4 runs: from 21 s (8 atoms, 96 k-points) to 7.2 min (48 atoms, 6 k-points, cell with vacuum) on 16 vCPUs, summing to 12 min.", "Together these used 27 vCPU-hours.", "These runs were for 8 cuts of its faces together."]}}